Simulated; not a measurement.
{"defect": "N in place of O", "place": "0.8 Å into the amorphous Al₂O₃ from interface 1, the Ga face, (0001), of GaN under Al₂O₃", "stack": "Al₂O₃ on GaN(0001)", "series": ["N on the O site of amorphous Al₂O₃ in a stack of Al₂O₃ on GaN(0001), by its depth at interface 1, the Ga face, (0001), of GaN under Al₂O₃"], "model": "The clean cell has 285 atoms and is 11.5 × 11.5 Å in the plane. It repeats 13 Å of GaN and 11 Å of amorphous Al₂O₃, with no vacuum. The cell is a periodic stack of 13 Å of GaN(0001), at its own r²SCAN lattice in the plane, and 11 Å of amorphous Al₂O₃, of about 3.2 g/cm³. The channel's two faces have 14 Ga–O, 12 N–Al, 3 N–H and 1 Ga–H bonds. The film has just enough oxygen to close every shell. The learned potentials NEP89 and PET-MAD melted the film and cooled it over about 110 ps, with restraints that kept the faces' chosen bonds, the layers and a small dipole, and hindered its crystallising. It was chosen from several such quenches for a clean gap and a weak field in the channel, in r²SCAN. r²SCAN made and undid 24 defects in it, to let it settle, and relaxed its atoms and its period. A real interface has many local structures, and this is only one model. The disorder of so small a cell leaves a built-in field of about 0.9 V/nm in the film, in HSE06, which shifts its levels with depth. The Al₂O₃ has partly ordered, following the crystal, with its O in five planes, so it is no true glass, though its band edges are taken as the glass's.", "method": "Plane-wave PAW DFT in our DFT code, with waves that fade out about a cutoff of 510 eV and end at 561, the one k-point (¼, ¼, ¼) and 0.01 eV of Gaussian smearing. The meta-GGA r²SCAN and the screened hybrid HSE06 each relaxed all the atoms, at a fixed lattice. The learned potential PET-MAD, which knows no charge, relaxed 96 starts near this site and proposed 17 forms. Rough neutral single points, and then the relaxed states' orbitals, suggested which charges could be stable with the Fermi level between about -0.5 and 4.8 eV on HSE06's scale below. No charge past ±4 was tried, nor past ±2 in a cell that differs from the clean one only by an O atom or an added H. This case is an exception, as its search went on to +5. r²SCAN relaxed the likeliest forms, and some that were built by rule, with the charge +5, +3, +2, +1, 0 or −1. In each charge that it held, it also relaxed any new form among the lowest two that another learned potential found from those forms and 32 or more distortions. That search had two rounds, whose starts and forms are counted together, repeats included. The second had more and other distortions, and handed up to twice as many forms to r²SCAN. There were also starts with the guest bonded to nearby O atoms, as nitrite, sulfite or selenite, and with any H of its own as a proton beside it. HSE06 relaxed the lowest of them and further starts, with the charge +5, +4, +3, +2, +1, 0 or −1. Each charge's lowest state was then solved again, in every functional, with a free spin and a search for lower electronic states. A charge counts only if it stays at the defect. Its periodic images are removed by this study's own solution of Komsa and Pasquarello's model, with a Gaussian charge and a fitted dipole between layers of calculated permittivity, lined up at the far atoms. As a check, HSE06 relaxed each state again in a cell of twice the area, without that search. A layer's band edges are calculated apart, in the same functional on a k-mesh, and lined up by the potential at its inner atoms. They are the bulk material's, and lack a thin layer's confinement, though a monolayer's are those of the lone sheet. A crystal's have r²SCAN's shift from spin–orbit coupling, which nothing else has, and a glass's lie in the tails of its bands. No energy has vibrations or temperature.", "known_errors": "Against 10 measured levels of dangling bonds at Si and SiC under SiO₂, HSE06 was 0.58 eV off on average (28% of the gap). That failed our check, as it did no better between like cases than predicting no change. On Si its +1/0 levels were on average 0.31 eV too low (28%), and its 0/−1 levels 0.13 eV too high (12%). On SiC those of a C adatom over a second-layer C, which may not be the measured centre, were 2.01 eV too high (62%). On the hollow site, which was tried afterwards, its +1/0 level was 0.43 eV too low (13%), and its 0/−1 level 0.92 eV too high (28%). Against 46 measured levels of main-group defects in bulk crystals, placed in the middle of such stacks' channels, HSE06 gave a value for 43, and was 0.13 eV off on average (7% of the gap). That missed our marks, but beat predicting no change between like cases. Against 24 measured levels of transition metals placed likewise, HSE06 was 0.18 eV off on average (13% of the gap). That passed our check. Against 9 measured levels in insulators, which are less surely assigned, HSE06 gave a value for 7, and was 0.54 eV off on average (8% of the insulator's calculated gap), mostly too low. That missed our marks, but beat predicting no change between like cases. Against 36 measured valence offsets at insulators, HSE06 was 0.73 eV off on average (36% of their size), mostly too low. That missed our marks, but beat predicting no change between like cases. HSE06's isotropic hyperfine couplings were a median of 22% from 9 measured ones. That missed our marks, but beat predicting no change between like cases. This stack's HSE06 barrier for holes from GaN into amorphous Al₂O₃, at its (0001) face, is 0.65 eV (60%) under the median of 5 laboratories' measurements, which span 1.4 eV. This stack's HSE06 barrier for holes from GaN into amorphous Al₂O₃, at its (000-1) face, is 0.56 eV (28%) under one laboratory's measurement. This stack's HSE06 barrier for electrons from GaN into amorphous Al₂O₃, at its (0001) face, is 0.40 eV (18%) under one laboratory's measurement. A 4×4 k-mesh moved r²SCAN's formation energies of seven defects by up to 0.03 eV (about 1%) in a stack on Si that is 12 Å wide, and a Si vacancy's by 0.18 eV (about 5%) in one of 11 Å. The search for forms had one round unless the method says two, and it can miss a lower one, above all in a glass. After one round, a harder search put some charge over 0.1 eV lower in r²SCAN in 18 of 70 random defects, by 0.55 eV on average (19% of those formation energies) and up to 1.3. After two, a third round did so in 8 of 50 others, by 0.47 eV on average (23% of those formation energies) and up to 1.0. A state with fewer than two unpaired electrons had our DFT code's light search for lower electronic states, and its standard one lowered none of 180 such states. In 139 defects, VASP's r²SCAN levels on the same structures differed by 0.02 eV on average (0.8% of the first layer's HSE06 gap).", "notes": ["In HSE06 these atoms have left their sites in the clean stack, by up to 1.8 Å: in charge +5 and +4, N286, O177, O206 and Al214; in charge +3 and +2, O206. The energies and levels of such a charge include that rearrangement.", "A cell of twice the area moves HSE06's energy of charge +4 by +0.20 eV, so the values aren't converged to better than that.", "In a cell of twice the area, charge +4 relaxed to other bonds, which is part of its change there.", "The defect may have further levels in its own layer's wider gap, since a charge whose orbital lies in the bands of GaN can't be kept on it here.", "A level within about 1 eV of an edge of amorphous Al₂O₃ may be that of a carrier which the glass traps by itself, beside the defect.", "In charge +5 it lies 2.3 Å into the amorphous Al₂O₃ from interface 1, the Ga face, (0001), of GaN under Al₂O₃.", "In charge +4 it lies 2.4 Å into the amorphous Al₂O₃ from interface 1, the Ga face, (0001), of GaN under Al₂O₃.", "At a level outside the gap of GaN, one of the two charges would in time give its carrier to those bands. It stays at the defect here, since this thin cell's gap is wider or its own atoms hold it.", "In the cell of twice the area, the stack rearranged far from the defect in charge +5 and −1, so that gives no check."], "conventions": "Edges, levels and orbitals count from each functional's own valence edge of GaN, where that layer comes nearest to the defect. A formation energy has the Fermi level there, and exchanges atoms with N₂ molecules and O₂ molecules. Atoms keep their numbers in the clean stack. The near atoms' places count from the defect's centre, with z across the layers. Each is at its periodic image nearest that, so a bond may cross the cell's edge. An IAO charge is an atom's charge in our DFT code's intrinsic atomic orbitals. A distortion includes any shift of whole layers against each other, which so small a cell can exaggerate.", "the_site_in_the_clean_stack_in_HSE06": {"atoms": [{"atom": "O157", "bonds_angstrom": ["Al 1.771", "Ga 1.846", "Al 1.899"], "bond_angles_degrees": [91.8, 127.8, 128.3], "iao_charge": -0.85}]}, "band_edges_eV": {"HSE06": {"GaN": {"valence": 0.0, "conduction": 3.21}, "amorphous Al₂O₃": {"conduction": 4.93}}, "HISS": {"GaN": {"valence": 0.0, "conduction": 4.06}, "amorphous Al₂O₃": {"valence": -0.75, "conduction": 5.76}}, "TASK": {"GaN": {"valence": 0.0, "conduction": 3.11}, "amorphous Al₂O₃": {"valence": -0.36, "conduction": 5.76}}, "r²SCAN": {"GaN": {"valence": 0.0, "conduction": 2.36}, "amorphous Al₂O₃": {"valence": -0.24, "conduction": 4.14}}, "G₀W₀ from HSE06, in the bulk crystal, on HSE06's scale, with no like correction to the defect's levels": {"known_error": "G₀W₀'s edges aren't shown to be better than the hybrids'. It has no vertex terms or vibrations, its gap of Si is 1.41 eV, or 26% over the 1.12 measured at room temperature, and a start from r²SCAN made seven crystals' gaps 6 to 15% narrower.", "GaN": {"valence": -0.8, "conduction": 3.11}}}, "lowest held charges as the Fermi level rises through the gap of GaN": {"HSE06": ["+2", "+1", "0", "−1"], "HISS": ["+5", "+3", "+2", "+1", "0", "−1"], "TASK": ["+1", "0", "−1"], "r²SCAN": ["+1", "0", "−1"]}, "charge_transition_levels": [{"charges": "+5/+4", "against GaN": {"in the gap": ["HSE06", "HISS"], "under the valence edge": ["TASK"]}, "in_HSE06": {"both_charges_can_be_the_lowest": false, "from the edges of GaN, eV": {"under_conduction": 2.91}, "from the edges of amorphous Al₂O₃, eV": {"over_valence": 0.81, "under_conduction": 4.63}, "at the fixed atoms of charge +5": {"vertical_level_eV": 1.92, "relaxation_energy_eV": 1.62}}}, {"charges": "+5/+3", "against GaN": {"under the valence edge": ["HSE06", "TASK"], "in the gap": ["HISS"]}, "in_HSE06": {"both_charges_can_be_the_lowest": true, "note": "The two charges differ in their bonds, so the distortion and any relaxation energy include that rebonding, which may have a barrier.", "from the edges of GaN, eV": {"under_conduction": 3.32}, "from the edges of amorphous Al₂O₃, eV": {"over_valence": 0.4, "under_conduction": 5.04}}}, {"charges": "+4/+3", "eV": {"HSE06": -0.52, "HISS": 0.01, "TASK": -2.56}, "against GaN": {"under the valence edge": ["HSE06", "TASK"], "in the gap": ["HISS"]}, "in_HSE06": {"both_charges_can_be_the_lowest": false, "mass_weighted_distortion_angstrom_root_u": 16.1, "note": "The two charges differ in their bonds, so the distortion and any relaxation energy include that rebonding, which may have a barrier.", "from the edges of GaN, eV": {"over_valence": -0.52, "under_conduction": 3.73}, "from the edges of amorphous Al₂O₃, eV": {"over_valence": -0.01, "under_conduction": 5.45}, "eV in a cell of twice the area": -0.59}}, {"charges": "+3/+2", "eV": {"HSE06": -0.04, "HISS": 0.38, "TASK": -0.43}, "against GaN": {"under the valence edge": ["HSE06", "TASK"], "in the gap": ["HISS"]}, "in_HSE06": {"both_charges_can_be_the_lowest": true, "mass_weighted_distortion_angstrom_root_u": 5.6, "note": "The two charges differ in their bonds, so the distortion and any relaxation energy include that rebonding, which may have a barrier.", "from the edges of GaN, eV": {"over_valence": -0.04, "under_conduction": 3.25}, "from the edges of amorphous Al₂O₃, eV": {"over_valence": 0.47, "under_conduction": 4.97}, "at the fixed atoms of charge +3": {"vertical_level_eV": 1.54, "relaxation_energy_eV": 1.58}}}, {"charges": "+2/+1", "eV": {"HISS": 0.73, "TASK": -0.35, "r²SCAN": -0.27}, "against GaN": {"in the gap": ["HSE06", "HISS"], "under the valence edge": ["TASK", "r²SCAN"]}, "in_HSE06": {"both_charges_can_be_the_lowest": true, "mass_weighted_distortion_angstrom_root_u": 4.5, "note": "The two charges differ in their bonds, so the distortion and any relaxation energy include that rebonding, which may have a barrier.", "from the edges of GaN, eV": {"under_conduction": 2.91}, "from the edges of amorphous Al₂O₃, eV": {"over_valence": 0.81, "under_conduction": 4.63}, "at the fixed atoms of charge +2": {"vertical_level_eV": 2.33, "relaxation_energy_eV": 2.03}, "eV in a cell of twice the area": 0.32}}, {"charges": "+1/0", "eV": {"HSE06": 1.01, "HISS": 1.11, "TASK": 0.2, "r²SCAN": 0.23}, "against GaN": {"in the gap": ["HSE06", "HISS", "TASK", "r²SCAN"]}, "in_HSE06": {"both_charges_can_be_the_lowest": true, "mass_weighted_distortion_angstrom_root_u": 13.4, "note": "The two charges differ in their bonds, so the distortion and any relaxation energy include that rebonding, which may have a barrier.", "from the edges of GaN, eV": {"over_valence": 1.01, "under_conduction": 2.2}, "from the edges of amorphous Al₂O₃, eV": {"over_valence": 1.52, "under_conduction": 3.92}, "eV in a cell of twice the area": 0.91}}, {"charges": "0/−1", "eV": {"HSE06": 1.3, "HISS": 1.85, "TASK": 0.64, "r²SCAN": 0.78}, "against GaN": {"in the gap": ["HSE06", "HISS", "TASK", "r²SCAN"]}, "in_HSE06": {"both_charges_can_be_the_lowest": true, "note": "The two charges differ in their bonds, so the distortion and any relaxation energy include that rebonding, which may have a barrier.", "from the edges of GaN, eV": {"over_valence": 1.3, "under_conduction": 1.91}, "from the edges of amorphous Al₂O₃, eV": {"over_valence": 1.81, "under_conduction": 3.63}, "at the fixed atoms of charge 0": {"vertical_level_eV": 3.22, "relaxation_energy_eV": 1.92}}}], "U = E(q+1) + E(q−1) − 2E(q), in eV, by q": {"+3": {"HSE06": 0.48, "HISS": 0.38, "TASK": 2.13}, "+2": {"TASK": 0.09}, "+1": {"HSE06": 0.7, "HISS": 0.38, "TASK": 0.54, "r²SCAN": 0.5}, "0": {"HSE06": 0.29, "HISS": 0.74, "TASK": 0.45, "r²SCAN": 0.55}}, "charge_states": [{"charge": "+5", "in_HSE06": {"net_spin_moment_mu_B": 0, "atoms": [{"atom": "N286", "bonds_angstrom": {"O206": 1.224, "O177": 1.225, "Al214": 2.002}, "bond_angles_degrees": [105.3, 120.9, 133.6], "iao_charge": 0.36}, {"atom": "O161", "bonds_angstrom": {"Al214": 1.734, "Al200": 1.818, "Ga146": 2.009}, "bond_angles_degrees": [109.9, 111.5, 138.6], "iao_charge": -0.86, "iao_charge_in_the_clean_stack": -0.83}, {"atom": "Al211", "bonds_angstrom": {"O165": 1.71, "O164": 1.767, "O232": 1.777, "O267": 1.778}, "bond_angles_degrees": [89.7, 96.1, 99.4, 109.4, 114.5, 143.1], "iao_charge": 1.33, "iao_charge_in_the_clean_stack": 1.3}, {"atom": "Al174", "bonds_angstrom": {"O217": 1.773, "O169": 1.786, "O207": 1.808, "O205": 1.871, "O177": 1.986}, "iao_charge": 1.31, "iao_charge_in_the_clean_stack": 1.34}, {"atom": "O206", "bonds_angstrom": {"N286": 1.224, "Al276": 2.073}, "bond_angles_degrees": [124.9], "iao_charge": -0.28, "iao_charge_in_the_clean_stack": -0.89}, {"atom": "O177", "bonds_angstrom": {"N286": 1.225, "Al174": 1.986}, "bond_angles_degrees": [137.2], "iao_charge": -0.3, "iao_charge_in_the_clean_stack": -0.92}, {"atom": "Al200", "bonds_angstrom": {"O162": 1.709, "O232": 1.735, "O278": 1.751, "O161": 1.818}, "bond_angles_degrees": [94.1, 94.3, 110.9, 111.0, 120.7, 122.0], "iao_charge": 1.36, "iao_charge_in_the_clean_stack": 1.29}, {"atom": "Al214", "bonds_angstrom": {"O156": 1.727, "O161": 1.734, "O246": 1.741, "N286": 2.002}, "bond_angles_degrees": [97.6, 98.1, 103.5, 108.4, 113.7, 129.1], "iao_charge": 1.31, "iao_charge_in_the_clean_stack": 1.34}], "new_bonds_angstrom": {"O155–Al228": 1.79, "O161–Al214": 1.73, "Al174–O177": 1.99, "Al174–O205": 1.87, "O177–N286": 1.23, "O181–Al209": 2.2, "O206–N286": 1.22, "O212–Al228": 2.08, "Al214–O246": 1.74, "Al214–N286": 2.0, "O217–Al276": 1.9, "Al241–O270": 2.21, "Al255–O278": 1.88}, "broken_bonds_angstrom": {"O161–Al211": 2.82, "Al174–O206": 3.34, "O177–Al200": 3.9, "O177–Al214": 2.61, "O177–Al255": 3.04, "Al189–O246": 2.92, "Al195–O205": 2.89, "O206–Al214": 2.98, "Al220–O282": 2.72, "Al228–O278": 3.54, "O232–Al255": 2.62, "O237–Al240": 2.61, "O246–Al253": 2.64, "O267–Al275": 2.68}, "largest_move_of_a_host_atom_angstrom": {"within 5 Å": 1.61, "beyond": 0.77}, "localised_orbitals": [{"eV": 1.04, "spin": "both", "filling": 0.0, "share_on_the_near_atoms": 0.97, "largest_shares": {"N286": 0.44, "O206": 0.23, "O177": 0.22}}], "included_correction_for_periodic_images_eV": 2.42, "near_atoms_angstrom": {"O206": [-1.09, -0.35, 0.93], "N286": [-0.81, 1.52], "O161": [2.08, 0.09, -0.02], "Ga142": [-0.49, 0.21, -2.13], "Al214": [1.73, -1.31, 0.94], "Al200": [1.91, 1.62, 0.95], "N128": [0.85, -1.06, -2.41], "O177": [-0.19, -1.16, 2.69], "O156": [1.31, -2.7, 0.0], "O278": [1.21, 1.29, 2.52], "N129": [-0.04, 2.0, -2.39], "O162": [1.31, 2.89, -0.02], "Ga146": [2.59, -0.46, -1.88], "N124": [-2.25, -0.35, -2.32], "Ga141": [0.5, -2.84, -1.82], "Al276": [-3.05, -0.92, 1.25], "Ga147": [1.72, 2.59, -1.87], "O246": [2.66, -1.22, 2.41], "O232": [3.54, 1.59, 1.53], "O207": [-1.38, 0.88, 3.87], "O217": [-2.84, -1.13, 3.13], "Al174": [-1.45, -0.9, 4.2], "Al211": [4.75, 0.8], "O164": [4.99, -1.14, 0.19], "O169": [-0.68, -2.45, 4.65], "O165": [5.57, 1.72, -0.08], "O267": [5.69, 0.09, 2.25], "O205": [-1.85, -0.74, 6.02]}}, "higher_forms_without_the_electronic_search": {"HSE06": [{"net_spin_moment_mu_B": 0, "new_bonds_angstrom": {"O153–N286": 1.25, "O155–Al228": 1.97, "O161–Al214": 1.82, "O169–Al209": 2.22, "Al174–O177": 1.79, "O181–Al209": 1.91, "Al200–O206": 2.18, "O206–N286": 1.23, "O212–Al228": 2.13, "Al214–O246": 1.9, "Al214–N286": 2.29, "O217–Al276": 1.73, "Al226–O260": 2.19}, "broken_bonds_angstrom": {"Ga138–O153": 2.82, "O153–Al196": 3.55, "O169–Al224": 2.53, "Al174–O206": 3.4, "O177–Al200": 2.56, "Al182–O239": 2.7, "Al189–O246": 3.06, "Al203–O233": 3.37, "O206–Al214": 3.02, "O206–Al276": 2.99, "Al209–O234": 2.91, "Al220–O282": 2.57, "O237–Al240": 2.82}}]}}, {"charge": "+4", "formation_energy_eV": {"HSE06": 4.25, "HISS": 2.87}, "in_HSE06": {"net_spin_moment_mu_B": 1, "atoms": [{"atom": "N286", "bonds_angstrom": {"O206": 1.304, "O177": 1.313, "Al214": 1.873}, "bond_angles_degrees": [106.1, 118.3, 135.4]}, {"atom": "O161", "bonds_angstrom": {"Al214": 1.755, "Al200": 1.812, "Ga146": 1.982}, "bond_angles_degrees": [110.4, 112.5, 137.0], "iao_charge": -0.86, "iao_charge_in_the_clean_stack": -0.83}, {"atom": "Al211", "bonds_angstrom": {"O165": 1.711, "O164": 1.768, "O232": 1.77, "O267": 1.775}, "bond_angles_degrees": [89.7, 95.7, 100.2, 108.9, 113.4, 144.4], "iao_charge": 1.33, "iao_charge_in_the_clean_stack": 1.3}, {"atom": "Al174", "bonds_angstrom": {"O217": 1.779, "O169": 1.808, "O207": 1.819, "O177": 1.86, "O205": 1.933}, "iao_charge": 1.31, "iao_charge_in_the_clean_stack": 1.34}, {"atom": "O206", "bonds_angstrom": {"N286": 1.304, "Al276": 1.86}, "bond_angles_degrees": [121.5], "iao_charge": -0.46, "iao_charge_in_the_clean_stack": -0.89}, {"atom": "O177", "bonds_angstrom": {"N286": 1.313, "Al174": 1.86}, "bond_angles_degrees": [132.3], "iao_charge": -0.46, "iao_charge_in_the_clean_stack": -0.92}, {"atom": "Al200", "bonds_angstrom": {"O162": 1.714, "O232": 1.736, "O278": 1.746, "O161": 1.812}, "bond_angles_degrees": [93.9, 94.2, 112.8, 112.9, 118.9, 120.0], "iao_charge_in_the_clean_stack": 1.29}, {"atom": "Al214", "bonds_angstrom": {"O156": 1.739, "O161": 1.755, "O246": 1.782, "N286": 1.873}, "bond_angles_degrees": [102.4, 104.0, 105.4, 106.5, 109.7, 126.2], "iao_charge": 1.3, "iao_charge_in_the_clean_stack": 1.34}], "new_bonds_angstrom": {"O155–Al228": 1.79, "O161–Al214": 1.75, "Al174–O177": 1.86, "Al174–O205": 1.93, "O177–N286": 1.31, "O206–N286": 1.3, "O212–Al228": 2.07, "Al214–O246": 1.78, "Al214–N286": 1.87, "O217–Al276": 1.92, "Al241–O270": 2.19, "Al255–O278": 1.86}, "broken_bonds_angstrom": {"O161–Al211": 2.82, "Al174–O206": 3.2, "O177–Al200": 3.96, "O177–Al214": 2.57, "O177–Al255": 2.98, "Al189–O246": 3.0, "Al195–O205": 2.9, "O206–Al214": 2.95, "Al220–O282": 2.7, "Al228–O278": 3.54, "O232–Al255": 2.73, "O237–Al240": 2.63, "O246–Al253": 2.37, "O267–Al275": 2.65}, "largest_move_of_a_host_atom_angstrom": {"within 5 Å": 1.66, "beyond": 0.75}, "hirshfeld_spins": {"O206": 0.2}, "hyperfine_couplings_MHz": [{"atom": "N286", "isotope": "N-14", "isotropic": 38.6, "principal_values": [1.0, 2.0, 112.8]}, {"atom": "O206", "isotope": "O-17", "isotropic": -28.4, "principal_values": [-99.3, 5.3, 8.9]}, {"atom": "O177", "isotope": "O-17", "isotropic": -21.4, "principal_values": [-87.0, 10.0, 12.8]}, {"atom": "Al214", "isotope": "Al-27", "isotropic": -29.0, "principal_values": [-30.1, -29.7, -27.1]}], "localised_orbitals": [{"eV": -0.54, "spin": "up", "filling": 1.0, "share_on_the_near_atoms": 0.97, "largest_shares": {"N286": 0.42, "O206": 0.23, "O177": 0.22}}, {"eV": 2.88, "spin": "down", "filling": 0.0, "share_on_the_near_atoms": 0.95, "largest_shares": {"N286": 0.48, "O206": 0.17, "O177": 0.16}}], "included_correction_for_periodic_images_eV": 1.5, "near_atoms_angstrom": {"O206": [-1.09, -0.25, 1.05], "N286": [-0.09, -0.9, 1.56], "O161": [2.09, 0.02, 0.01], "Ga142": [-0.48, 0.19, -2.08], "Al214": [1.63, 0.99], "Al200": [1.89, 1.55, 0.95], "N128": [0.86, -1.07, -2.41], "O156": [-2.75, -0.04], "N129": [-0.04, 1.98], "O177": [-0.16, -1.27, 2.82], "O278": [1.26, 1.29, 2.55], "O162": [1.3, 2.85, -0.01], "Al276": [-2.84, -0.86, 1.24], "Ga146": [2.6, -0.5, -1.84], "N124": [-2.25, -0.36, -2.32], "Ga141": [0.52, -2.86, -1.81], "Ga147": [1.72, 2.57, -1.86], "O246": [2.65, -1.31, 2.45], "O232": [3.55, 1.58, 1.47], "O207": [-1.36, 0.91, 3.9], "O217": [-2.83, -1.08, 3.14], "Al174": [-1.39, -0.89, 4.17], "Al211": [4.76, 0.5, 0.78], "O164": [5.05, -1.13, 0.16], "O169": [-0.75, -2.49, 4.74], "O165": [5.6, 1.71, -0.1], "O267": [5.7, 0.1, 2.24], "O205": [-1.86, -0.7, 6.03]}}, "change of HSE06's formation energy in a cell of twice the area, eV": 0.2}, {"charge": "+3", "formation_energy_eV": {"HSE06": 3.73, "HISS": 2.87}, "in_HSE06": {"net_spin_moment_mu_B": 2, "atoms": [{"atom": "N286", "bonds_angstrom": {"O206": 1.215, "Al214": 1.992, "Ga142": 2.129}, "bond_angles_degrees": [118.5, 118.9, 121.2], "iao_charge": -0.14}, {"atom": "O206", "bonds_angstrom": {"N286": 1.215, "Al276": 2.08}, "bond_angles_degrees": [126.1], "iao_charge": -0.1, "iao_charge_in_the_clean_stack": -0.89}, {"atom": "Al174", "bonds_angstrom": {"O217": 1.753, "O177": 1.769, "O169": 1.769, "O207": 1.797}, "bond_angles_degrees": [95.1, 99.3, 102.7, 117.0, 121.3, 122.2], "iao_charge": 1.35, "iao_charge_in_the_clean_stack": 1.34}, {"atom": "O177", "bonds_angstrom": {"Al214": 1.704, "Al174": 1.769}, "bond_angles_degrees": [138.2], "iao_charge": -0.91, "iao_charge_in_the_clean_stack": -0.92}, {"atom": "Al200", "bonds_angstrom": {"O278": 1.685, "O162": 1.724, "O232": 1.81, "O161": 1.926}, "bond_angles_degrees": [81.4, 100.2, 104.4, 114.0, 129.7, 129.9], "iao_charge": 1.34, "iao_charge_in_the_clean_stack": 1.29}, {"atom": "Al255", "bonds_angstrom": {"O246": 1.744, "O175": 1.767, "O185": 1.795, "O232": 1.917}, "bond_angles_degrees": [83.2, 99.9, 102.2, 104.5, 109.8, 141.9], "iao_charge_in_the_clean_stack": 1.32}, {"atom": "Al203", "bonds_angstrom": {"O250": 1.779, "O268": 1.804, "O260": 1.815, "O237": 1.826}, "bond_angles_degrees": [84.5, 93.9, 108.0, 112.0, 126.7, 136.4], "iao_charge_in_the_clean_stack": 1.33}, {"atom": "O233", "bonds_angstrom": {"Al262": 1.757, "Al209": 1.813, "Al189": 1.91}, "bond_angles_degrees": [96.6, 97.9, 143.9], "iao_charge": -0.9, "iao_charge_in_the_clean_stack": -0.88}], "new_bonds_angstrom": {"Ga142–N286": 2.13, "O155–Al228": 1.86, "O161–Al214": 1.82, "Al174–O177": 1.77, "O181–Al209": 2.03, "O206–N286": 1.21, "O212–Al228": 2.04, "Al214–N286": 1.99, "O217–Al276": 1.82}, "broken_bonds_angstrom": {"Al174–O206": 2.93, "O177–Al200": 3.24, "O177–Al255": 2.79, "Al203–O233": 2.69, "O206–Al214": 2.82, "Al228–O278": 2.63, "O237–Al240": 2.6}, "largest_move_of_a_host_atom_angstrom": {"within 5 Å": 1.81, "beyond": 0.68}, "hirshfeld_spins": {"N286": 0.89, "O206": 0.72}, "hyperfine_couplings_MHz": [{"atom": "O206", "isotope": "O-17", "isotropic": -39.6, "principal_values": [-91.0, -57.9, 30.0]}, {"atom": "Ga142", "isotope": "Ga-69", "isotropic": -36.3, "principal_values": [-48.3, -48.0, -12.5]}, {"atom": "Al214", "isotope": "Al-27", "isotropic": 29.7, "principal_values": [24.2, 24.7, 40.1]}, {"atom": "N286", "isotope": "N-14", "isotropic": 15.6, "principal_values": [-12.3, 20.9, 38.2]}], "localised_orbitals": [{"eV": 0.91, "spin": "down", "filling": 0.0, "share_on_the_near_atoms": 0.95, "largest_shares": {"O206": 0.38, "N286": 0.33, "Ga142": 0.07}}, {"eV": 1.85, "spin": "down", "filling": 0.0, "share_on_the_near_atoms": 0.96, "largest_shares": {"O206": 0.27}}], "included_correction_for_periodic_images_eV": 0.92, "near_atoms_angstrom": {"N286": [-0.42, -0.12, 0.09], "O206": [-1.38, 0.19, 0.76], "Al214": [1.05, -1.23, 0.84], "Ga142": [-2.02], "O161": [2.3, -0.03, 0.27], "Al200": [1.7, 1.61, 1.1], "N128": [0.84, -1.09, -2.4], "O177": [0.6, -1.11, 2.48], "O278": [0.45, 1.86, 2.2], "O156": [1.16, -2.73, -0.01], "N129": [-0.08, 1.97], "O162": [1.4, 2.89, -0.01], "Ga146": [2.58, -0.54, -1.85], "N124": [-2.29, -0.36, -2.37], "Al276": [-3.09, -0.95, 1.05], "Ga141": [0.46, -2.9, -1.83], "Ga147": [1.69, 2.56, -1.84], "Al174": [-0.88, -0.92, 3.43], "O217": [-2.46, -1.23, 2.73], "O232": [3.15, 1.28, 2.14], "O207": [-1.28, 0.74, 3.99], "Al255": [2.86, 0.07, 3.6], "O175": [1.47, 0.6, 4.55], "O246": [3.62, -1.36, 2.95], "O169": [-0.68, -2.27, 4.55], "Al209": [-3.61, -2.53, 3.34], "O185": [4.25, 0.94, 4.32], "Al189": [5.56, -1.69, 2.04], "O233": [-5.07, -1.55, 3.75], "Al262": [-5.63, 0.06, 4.17], "O268": [4.73, -3.47, 4.87], "O250": [3.6, -2.29, 6.91], "Al203": [5.15, -2.18, 6.05], "O237": [-5.71, -0.46, 5.97], "O260": [-4.68, -2.55, 6.73]}}, "change of HSE06's formation energy in a cell of twice the area, eV": 0.12}, {"charge": "+2", "formation_energy_eV": {"HSE06": 3.69, "HISS": 3.26, "r²SCAN": 4.97}, "in_HSE06": {"net_spin_moment_mu_B": 1, "atoms": [{"atom": "N286", "bonds_angstrom": {"O206": 1.314, "Al214": 1.899, "Ga142": 1.999}, "bond_angles_degrees": [105.5, 120.7, 128.9], "iao_charge": -0.32}, {"atom": "O206", "bonds_angstrom": {"N286": 1.314, "Al276": 1.931, "Al174": 2.172}, "bond_angles_degrees": [95.5, 125.6, 130.9], "iao_charge": -0.35, "iao_charge_in_the_clean_stack": -0.89}, {"atom": "O177", "bonds_angstrom": {"Al214": 1.76, "Al174": 1.936, "Al255": 2.038}, "bond_angles_degrees": [114.2, 116.9, 126.8], "iao_charge": -0.86, "iao_charge_in_the_clean_stack": -0.92}, {"atom": "Al200", "bonds_angstrom": {"O278": 1.71, "O162": 1.723, "O232": 1.801, "O161": 1.995}, "bond_angles_degrees": [78.1, 95.0, 105.3, 112.4, 126.3, 143.5], "iao_charge": 1.34, "iao_charge_in_the_clean_stack": 1.29}, {"atom": "Al203", "bonds_angstrom": {"O250": 1.795, "O268": 1.808, "O260": 1.822, "O237": 1.834}, "bond_angles_degrees": [84.5, 92.7, 108.1, 110.1, 124.2, 141.7], "iao_charge_in_the_clean_stack": 1.33}, {"atom": "O233", "bonds_angstrom": {"Al262": 1.76, "Al209": 1.82, "Al189": 1.935}, "bond_angles_degrees": [94.3, 97.2, 140.4], "iao_charge": -0.9, "iao_charge_in_the_clean_stack": -0.88}, {"atom": "Al214", "bonds_angstrom": {"O156": 1.734, "O177": 1.76, "O161": 1.821, "N286": 1.899}, "bond_angles_degrees": [93.9, 97.3, 107.3, 109.7, 112.6, 129.1], "iao_charge": 1.28, "iao_charge_in_the_clean_stack": 1.34}, {"atom": "Al228", "bonds_angstrom": {"O171": 1.764, "O158": 1.839, "O155": 1.925, "O162": 1.947, "O212": 2.041}, "iao_charge": 1.31, "iao_charge_in_the_clean_stack": 1.34}], "new_bonds_angstrom": {"Ga142–N286": 2.0, "O155–Al228": 1.93, "O161–Al214": 1.82, "Al174–O177": 1.94, "O181–Al209": 2.13, "O206–N286": 1.31, "O212–Al228": 2.04, "Al214–N286": 1.9, "O217–Al276": 1.85}, "broken_bonds_angstrom": {"O177–Al200": 2.9, "Al203–O233": 2.53, "O206–Al214": 2.58, "Al228–O278": 2.34, "O237–Al240": 2.53}, "largest_move_of_a_host_atom_angstrom": {"within 5 Å": 1.35, "beyond": 0.57}, "hirshfeld_spins": {"N286": 0.52, "O206": 0.31}, "hyperfine_couplings_MHz": [{"atom": "O206", "isotope": "O-17", "isotropic": -37.4, "principal_values": [-152.0, 18.7, 21.2]}, {"atom": "N286", "isotope": "N-14", "isotropic": 25.8, "principal_values": [-6.2, -4.5, 88.1]}, {"atom": "Ga142", "isotope": "Ga-69", "isotropic": -67.4, "principal_values": [-72.6, -67.0, -62.7]}, {"atom": "Al276", "isotope": "Al-27", "isotropic": 4.0, "principal_values": [1.9, 2.1, 7.9]}], "localised_orbitals": [{"eV": 1.83, "spin": "down", "filling": 0.0, "share_on_the_near_atoms": 0.96, "largest_shares": {"N286": 0.49, "O206": 0.28}}], "included_correction_for_periodic_images_eV": 0.43, "near_atoms_angstrom": {"N286": [-0.3, -0.19, 0.19], "O206": [-1.21, -0.28, 1.14], "Ga142": [-0.54, 0.16, -1.76], "Al214": [1.18, -1.21], "O161": [2.42, -0.04, 0.17], "Al200": [1.62, 1.55, 1.06], "N128": [-1.08, -2.37], "O177": [0.98, -0.86, 2.53], "O278": [0.4, 2.05, 2.15], "O156": [1.22, -2.74, 0.01], "N129": [-0.09, 1.93, -2.34], "O162": [1.4, 2.87, -0.03], "Ga146": [2.58, -0.54, -1.85], "N124": [-2.28, -0.38, -2.34], "Al276": [-3.02, -0.95, 1.09], "Al174": [-0.84, 3.21], "Ga141": [0.47, -2.89, -1.81], "Ga147": [1.68, 2.55, -1.85], "O158": [-1.39, 3.5], "O232": [3.07, 1.25, 2.08], "Al228": [0.19, 4.05, 0.94], "Al255": [2.63, -0.08, 3.43], "O171": [1.3, 4.52, 2.23], "O212": [-1.15, 4.87, 2.24], "Al209": [-3.68, -2.51, 3.38], "O155": [0.56, 5.73, 0.08], "Al189": [5.53, -1.71, 2.03], "O233": [-5.18, -1.58, 3.8], "Al262": [-5.71, 0.07, 4.15], "O268": [4.72, -3.49, 4.87], "O250": [3.62, -2.27, 6.9], "Al203": [5.17, -2.14, 5.99], "O237": [-5.72, -0.41, 6.0], "O260": [-4.67, -2.52, 6.7]}}, "change of HSE06's formation energy in a cell of twice the area, eV": 0.05}, {"charge": "+1", "formation_energy_eV": {"HSE06": 4.0, "HISS": 3.98, "r²SCAN": 4.7}, "in_HSE06": {"net_spin_moment_mu_B": 0, "atoms": [{"atom": "N286", "bonds_angstrom": {"O206": 1.462, "Al214": 1.861, "Ga142": 1.991, "Al200": 2.017}, "bond_angles_degrees": [86.9, 99.9, 111.8, 115.0, 116.3, 120.7], "iao_charge": -0.58}, {"atom": "O177", "bonds_angstrom": {"Al214": 1.79, "Al255": 1.938, "Al174": 1.965}, "bond_angles_degrees": [113.0, 116.7, 127.2], "iao_charge": -0.86, "iao_charge_in_the_clean_stack": -0.92}, {"atom": "Al200", "bonds_angstrom": {"O278": 1.739, "O162": 1.75, "O232": 1.938, "N286": 2.017, "O161": 2.287}, "iao_charge": 1.29, "iao_charge_in_the_clean_stack": 1.29}, {"atom": "Al203", "bonds_angstrom": {"O268": 1.809, "O250": 1.812, "O260": 1.826, "O237": 1.839}, "bond_angles_degrees": [84.9, 91.8, 108.1, 108.7, 122.4, 145.1], "iao_charge": 1.36, "iao_charge_in_the_clean_stack": 1.33}, {"atom": "O233", "bonds_angstrom": {"Al262": 1.771, "Al209": 1.82, "Al189": 1.959}, "bond_angles_degrees": [92.3, 96.2, 139.2], "iao_charge": -0.89, "iao_charge_in_the_clean_stack": -0.88}, {"atom": "O206", "bonds_angstrom": {"N286": 1.462, "Al276": 1.882, "Al174": 1.955}, "bond_angles_degrees": [97.8, 124.7, 133.9], "iao_charge": -0.53, "iao_charge_in_the_clean_stack": -0.89}, {"atom": "Al214", "bonds_angstrom": {"O156": 1.733, "O177": 1.79, "O161": 1.818, "N286": 1.861}, "bond_angles_degrees": [90.5, 92.3, 107.6, 108.8, 120.7, 129.6], "iao_charge": 1.3, "iao_charge_in_the_clean_stack": 1.34}, {"atom": "O237", "bonds_angstrom": {"Al203": 1.839, "Al195": 1.872, "Al262": 1.948}, "bond_angles_degrees": [94.9, 101.4, 122.0], "iao_charge": -0.89, "iao_charge_in_the_clean_stack": -0.88}], "new_bonds_angstrom": {"Ga142–N286": 1.99, "O155–Al228": 2.01, "O161–Al214": 1.82, "Al174–O177": 1.96, "O181–Al209": 2.22, "Al200–N286": 2.02, "O206–N286": 1.46, "O212–Al228": 2.04, "Al214–N286": 1.86, "O217–Al276": 1.85}, "broken_bonds_angstrom": {"O177–Al200": 2.71, "Al203–O233": 2.44, "O206–Al214": 2.56, "O237–Al240": 2.49}, "largest_move_of_a_host_atom_angstrom": {"within 5 Å": 1.27, "beyond": 0.53}, "included_correction_for_periodic_images_eV": 0.1, "near_atoms_angstrom": {"N286": [-0.08, 0.03, 0.3], "Ga142": [-0.47, 0.15, -1.65], "O206": [-1.14, 1.26], "Al214": [1.16, -1.27, 0.78], "Al200": [1.23, 1.39, 1.03], "O161": [2.51, 0.1], "N128": [0.84, -1.11, -2.37], "O177": [1.02, -0.87, 2.52], "N129": [-0.08, 1.92, -2.34], "O156": [1.17, -2.82, 0.0], "O162": [1.34, 2.8, 0.01], "O278": [2.25, 2.19], "N124": [-2.22, -0.38, -2.29], "Al276": [-2.9, -0.91, 1.1], "Ga146": [2.61, -0.59, -1.83], "Al174": [-0.84, -0.76, 3.13], "Ga141": [0.48, -2.92, -1.81], "Ga147": [1.69, 2.52, -1.8], "O232": [2.89, 1.2, 2.0], "Al255": [2.58, -0.08, 3.36], "Al209": [-3.7, -2.46, 3.4], "Al189": [5.56, -1.7, 2.01], "O233": [-5.22, -1.55, 3.83], "Al262": [-5.76, 4.11], "O268": [4.71, -3.49, 4.86], "Al195": [-4.15, -0.73, 6.91], "O250": [3.63, -2.25, 6.88], "Al203": [5.17, -2.11, 5.94], "O237": [-5.74, -0.36, 6.0], "O260": [-4.67, -2.49, 6.67]}}, "change of HSE06's formation energy in a cell of twice the area, eV": 0.07, "higher_forms_without_the_electronic_search": {"r²SCAN": [{"eV_higher": 0.37, "net_spin_moment_mu_B": 0, "new_bonds_angstrom": {"Ga142–N286": 1.99, "O155–Al228": 2.11, "Al174–O177": 1.99, "O181–Al209": 2.13, "Al200–N286": 2.01, "O206–N286": 1.55, "Al214–O238": 1.9, "Al214–N286": 1.89, "O217–Al276": 1.88}, "broken_bonds_angstrom": {"O177–Al200": 2.74, "O238–Al279": 2.77}}, {"eV_higher": 0.61, "net_spin_moment_mu_B": 0, "new_bonds_angstrom": {"Ga142–N286": 2.22, "O155–Al228": 1.94, "O161–N286": 1.56, "Al174–O177": 2.1, "Al200–N286": 1.85, "O212–Al228": 1.99, "Al214–N286": 1.87, "O217–Al276": 1.99}, "broken_bonds_angstrom": {"O161–Al200": 2.57, "O177–Al200": 3.15}}, {"eV_higher": 1.07, "net_spin_moment_mu_B": 0, "new_bonds_angstrom": {"Ga142–N286": 1.87, "Al200–N286": 1.98, "Al214–O238": 2.05, "Al214–N286": 1.93}}, {"eV_higher": 1.12, "net_spin_moment_mu_B": 0, "new_bonds_angstrom": {"Ga142–N286": 1.89, "O155–Al228": 2.17, "Al178–O217": 2.06, "Al200–N286": 1.92, "O212–Al228": 2.11, "Al214–N286": 1.87}, "broken_bonds_angstrom": {"O177–Al200": 2.84}}, {"eV_higher": 1.42, "net_spin_moment_mu_B": 0, "new_bonds_angstrom": {"Ga142–N286": 1.91, "O155–Al228": 2.11, "O177–N286": 1.54, "Al214–O238": 1.87, "Al214–N286": 2.0, "Al276–N286": 1.91}, "broken_bonds_angstrom": {"O177–Al255": 3.43, "Al189–O246": 2.58, "O234–Al276": 2.85, "O238–Al279": 2.52}}]}}, {"charge": "0", "formation_energy_eV": {"HSE06": 5.0, "HISS": 5.1, "r²SCAN": 4.93}, "in_HSE06": {"net_spin_moment_mu_B": 1, "atoms": [{"atom": "N286", "bonds_angstrom": {"Ga142": 1.869, "Al214": 1.873, "Al200": 1.95}, "bond_angles_degrees": [91.3, 126.6, 133.2], "iao_charge": -0.69}], "new_bonds_angstrom": {"Ga142–N286": 1.87, "Al200–N286": 1.95, "Al214–N286": 1.87}, "largest_move_of_a_host_atom_angstrom": {"within 5 Å": 0.19, "beyond": 0.07}, "hirshfeld_spins": {"N286": 0.77}, "hyperfine_couplings_MHz": [{"atom": "Ga142", "isotope": "Ga-69", "isotropic": -118.5, "principal_values": [-124.1, -120.7, -110.6]}, {"atom": "N286", "isotope": "N-14", "isotropic": 29.1, "principal_values": [-11.1, -10.8, 109.2]}, {"atom": "Al214", "isotope": "Al-27", "isotropic": -29.5, "principal_values": [-31.6, -30.2, -26.9]}, {"atom": "Al200", "isotope": "Al-27", "isotropic": -26.5, "principal_values": [-27.5, -27.2, -24.7]}], "localised_orbitals": [{"eV": 2.88, "spin": "down", "filling": 0.0, "share_on_the_near_atoms": 0.94, "largest_shares": {"N286": 0.72}}], "included_correction_for_periodic_images_eV": 0.0, "near_atoms_angstrom": {"N286": [0.0, 0.0, 0.0], "Ga142": [-0.44, 0.19, -1.81], "Al214": [0.15, -1.48, 1.14], "Al200": [1.42, 0.93, 0.95], "O177": [1.2, -0.61, 2.24], "O161": [2.7, -0.04, -0.04], "O206": [-1.48, -1.2, 1.92], "O156": [0.95, -2.65, 0.02], "N128": [0.89, -1.07, -2.47], "O278": [0.36, 1.97, 2.1], "O162": [1.47, 2.57, 0.01], "N129": [-0.05, 1.98, -2.41], "Ga146": [2.62, -0.54, -1.81], "N124": [-2.22, -0.37, -2.35], "Al276": [-3.05, -1.02, 1.07], "Ga141": [0.49, -2.84, -1.81], "Ga147": [1.73, 2.51, -1.81]}}, "change of HSE06's formation energy in a cell of twice the area, eV": -0.03, "higher_forms_without_the_electronic_search": {"r²SCAN": [{"eV_higher": 0.62, "net_spin_moment_mu_B": 1, "new_bonds_angstrom": {"Ga142–N286": 1.91, "Al214–O238": 2.0, "Al214–N286": 2.01, "Al276–N286": 1.98}, "broken_bonds_angstrom": {"O234–Al276": 2.9}}]}}, {"charge": "−1", "formation_energy_eV": {"HSE06": 6.3, "HISS": 6.94, "r²SCAN": 5.71}, "in_HSE06": {"net_spin_moment_mu_B": 0, "atoms": [{"atom": "N286", "bonds_angstrom": {"Ga142": 1.87, "Al276": 1.887, "Al214": 1.961, "Al200": 1.998}, "bond_angles_degrees": [84.8, 87.0, 108.3, 109.6, 132.6, 135.1], "iao_charge": -1.05}, {"atom": "O234", "bonds_angstrom": {"Al209": 1.747, "Al196": 1.818, "Al189": 1.834}, "bond_angles_degrees": [96.7, 118.9, 132.7], "iao_charge": -0.9, "iao_charge_in_the_clean_stack": -0.86}, {"atom": "Al276", "bonds_angstrom": {"O206": 1.792, "O154": 1.801, "O153": 1.819, "N286": 1.887}, "bond_angles_degrees": [87.2, 91.1, 104.9, 109.7, 119.6, 139.9], "iao_charge": 1.3, "iao_charge_in_the_clean_stack": 1.38}], "new_bonds_angstrom": {"Ga142–N286": 1.87, "Al200–N286": 2.0, "Al214–O238": 2.09, "Al214–N286": 1.96, "Al276–N286": 1.89}, "broken_bonds_angstrom": {"O234–Al276": 3.07}, "largest_move_of_a_host_atom_angstrom": {"within 5 Å": 1.08, "beyond": 0.38}, "localised_orbitals": [{"eV": -0.09, "spin": "both", "filling": 1.0, "share_on_the_near_atoms": 0.48, "largest_shares": {"N286": 0.27, "N128": 0.04}}], "included_correction_for_periodic_images_eV": 0.09, "near_atoms_angstrom": {"N286": [-0.42, -0.14, 0.1], "Al200": [1.15, 0.8, 0.91], "Ga142": [-0.43, 0.14, -1.75], "Al214": [0.14, -1.65, 1.22], "Al276": [-2.19, 0.65], "O177": [1.19, -0.61, 2.19], "O161": [2.57, -0.04, -0.06], "O162": [1.33, 2.46, 0.0], "N128": [0.89, -1.08, -2.49], "O206": [-1.48, -1.29, 2.1], "O156": [1.02, -2.69, 0.01], "O278": [0.25, 1.95, 2.11], "N129": [-0.05, 1.95, -2.4], "Ga146": [2.61, -0.55, -1.82], "N124": [-2.23, -0.36, -2.4], "Ga141": [-2.84, -1.8], "O153": [-2.71, -2.12, -0.01], "Ga147": [1.72, 2.48, -1.8], "O154": [-3.51, 0.63, 0.21], "Al196": [-3.38, -3.51, 1.0], "O234": [-4.27, -2.3, 2.03], "Al189": [5.49, -1.66, 2.0], "Al209": [-4.12, -2.4, 3.77]}}, "higher_forms_without_the_electronic_search": {"r²SCAN": [{"eV_higher": 0.65, "net_spin_moment_mu_B": 0, "new_bonds_angstrom": {"Ga142–N286": 1.82, "O155–Al228": 2.24, "Al174–O177": 2.18, "Al178–O217": 2.0, "Al200–N286": 1.84, "Al214–N286": 1.79}, "broken_bonds_angstrom": {"O177–Al200": 2.85}}, {"eV_higher": 0.75, "net_spin_moment_mu_B": 0, "new_bonds_angstrom": {"Ga142–N286": 1.8, "Al200–N286": 1.87, "Al214–N286": 1.78}}]}}], "to_add_to_HSE06's_formation_energies_eV": {"with N from GaN that is in equilibrium with the element Ga": 1.12, "with O from amorphous Al₂O₃ that is in equilibrium with the element Al": -5.0}, "charges_tried_and_not_held": {"r²SCAN": {"+5": "a hole lay in the stack's own filled states, wholly or in part"}}, "agreement_of_the_functionals": {"formation_energies_of_one_sign": "7 of 7"}, "run_times": ["r²SCAN relaxation in our DFT code, 31 runs (285 atoms): 92 to 2,946 s each on 16 vCPUs (AMD EPYC, Intel Xeon, Intel Xeon 6975P-C).", "search of the defect's forms with the learned potential PET-MAD, 2 runs (285 atoms): 336 to 800 s each on 16 vCPUs (AMD EPYC).", "r²SCAN single point with a search for lower states in our DFT code, 4 runs (285 atoms): 141 to 364 s each on 16 vCPUs (AMD EPYC, Intel Xeon).", "r²SCAN rough single points on the proposed forms in our DFT code, 3 runs (285 atoms): 53 to 355 s each on 16 vCPUs (Intel Xeon).", "relaxations with a learned potential, and not DFT, 6 runs (285 atoms): 8 to 20 s each on one shared H100.", "HSE06 relaxation in our DFT code, 3 runs (285 atoms): 342 to 453 s each on 16 vCPUs (AMD EPYC, Intel Xeon).", "HSE06 single point with a search for lower states in our DFT code, 6 runs (285 atoms): 611 to 1,351 s each on 32 vCPUs (AMD EPYC).", "HSE06 relaxation in our DFT code, 2 runs (285 atoms): 519 to 619 s each on 32 vCPUs (AMD EPYC, Intel Xeon).", "r²SCAN relaxation in our DFT code, 9 runs (285 atoms): 12 to 21 s each on one H100.", "r²SCAN single point with a search for lower states in our DFT code (285 atoms): 15 s on one H100.", "HSE06 relaxation in our DFT code, 15 runs (285 to 570 atoms): 16 to 113 s each on one H100.", "HSE06 single point with a search for lower states in our DFT code, 10 runs (285 atoms): 41 to 148 s each on one H100.", "HISS single point with a search for lower states in our DFT code, 4 runs (285 atoms): 57 to 123 s each on one H100.", "HISS single point with a search for lower states in our DFT code, 4 runs (285 atoms): 607 to 1,122 s each on 32 vCPUs (AMD EPYC).", "TASK single point with a search for lower states in our DFT code, 4 runs (285 atoms): 17 to 27 s each on one H100.", "TASK single point with a search for lower states in our DFT code, 4 runs (285 atoms): 132 to 605 s each on 16 vCPUs (AMD EPYC, AMD EPYC 9755, Intel Xeon).", "HSE06 relaxation in our DFT code (570 atoms): 684 s on 60 vCPUs (Intel Xeon)."]}